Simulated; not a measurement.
{"defect": "Si in place of Ga", "passivant": "H", "place": "3.2 Å into the Al₀.₂₅Ga₀.₇₅N from interface 1, the metal face, (0001), of Al₀.₂₅Ga₀.₇₅N under Si₃N₄", "stack": "Si₃N₄ on the polar faces of Al₀.₂₅Ga₀.₇₅N", "series": ["H beside an impurity on one Ga site of Al₀.₂₅Ga₀.₇₅N (at Ga120) in a stack of Si₃N₄ on the polar faces of Al₀.₂₅Ga₀.₇₅N, by the impurity", "H beside Si on the Ga site of Al₀.₂₅Ga₀.₇₅N in a stack of Si₃N₄ on the polar faces of Al₀.₂₅Ga₀.₇₅N, by its depth at interface 1, the metal face, (0001), of Al₀.₂₅Ga₀.₇₅N under Si₃N₄"], "model": "The clean cell has 292 atoms and is 11.5 × 11.5 Å in the plane. It repeats 12 Å of Al₀.₂₅Ga₀.₇₅N and 11 Å of amorphous Si₃N₄, with no vacuum. In the plane the Al₀.₂₅Ga₀.₇₅N has r²SCAN's lattice constant of GaN (a = 3.184 Å). About a quarter of each plane's cations are Al, at random, but its band edges are an ordered alloy's. The film is one small network of about 3.0 g/cm³, which stands in for the glass. 10% of its atoms are H, which its band edges and permittivity leave out. Interface 1 has ten Ga–N and three Al–N bonds to the film. Interface 2 has seven N–Si bonds to the film, with three threefold N atoms left unbonded to it. Both faces' bonding was chosen by counting electrons, to fill every bond and to offset the crystal's polarisation. In r²SCAN the highest filled level, which lies mostly on N in the film, is 0.5 eV over the channel's valence edge. The cell has one twofold N atom, five fourfold N atoms and one fivefold Si atom. The cell has the bonds of a model of Si₃N₄ on the polar faces of GaN. That is one of 48 networks that were annealed by switching bonds under a model of springs, with 21 H atoms on chosen sorts of site. The learned potential PET-MAD relaxed the lowest, and r²SCAN chose among eight for a low energy, a clean gap, a small field in the channel and a usual density. The cell was aged until 47 anneals and pushes with PET-MAD proposed nothing that r²SCAN put 0.01 eV lower. r²SCAN then relaxed its atoms and its period. A real interface has many local structures, and this is only one.", "method": "Plane-wave PAW DFT in our DFT code, with waves that fade out about a cutoff of 510 eV and end at 561, the one k-point (¼, ¼, ¼) and 0.01 eV of Gaussian smearing. The meta-GGA r²SCAN and the screened hybrid HSE06 each relaxed all the atoms, at a fixed lattice. The learned potential PET-MAD, which knows no charge, relaxed 52 starts of the bare defect and 84 with the passivant, and proposed their forms. Rough neutral single points, and then the relaxed states' orbitals, suggested which charges could be stable with the Fermi level between about 0.0 and 4.0 eV on HSE06's scale below. No charge past ±4 was tried, nor past ±2 in a cell that differs from the clean one only by an O atom or an added H. r²SCAN relaxed the likeliest forms, and any that were built by rule, with the charge +1 or 0 when bare and +2, +1 or 0 with the passivant. In each charge that the bare defect or the passivated one held, it also relaxed any new form among the lowest two that another learned potential found from those forms and 32 or more distortions. For the bare and the passivated defect that search had two rounds, whose starts and forms are counted together, repeats included. The second had more and other distortions, and handed up to twice as many forms to r²SCAN. HSE06 relaxed the lowest of them, and further starts. Each charge's lowest state was then solved again with a free spin and a search for lower electronic states. A charge counts only if it stays at the defect, and its periodic images are removed by this study's own solution of Komsa and Pasquarello's model for layered dielectrics. The single points are only of the charges that HSE06 holds. So small a cell can't show a shallow level. A layer's band edges are calculated apart, in the same functional on a k-mesh, and lined up by the potential at its inner atoms. They are the bulk material's, and lack a thin layer's confinement, though a monolayer's are those of the lone sheet. A crystal's have r²SCAN's shift from spin–orbit coupling, which nothing else has, and a glass's lie in the tails of its bands. No energy has vibrations or temperature.", "known_errors": "Against 10 measured activation energies of H₂'s reaction with dangling bonds and of the H's loss, with zero-point terms, HSE06 was 0.35 eV off on average (16% of their size). That missed our marks, but beat predicting no change between like cases. The others' mean misses were: HISS 0.36 eV (17%), r²SCAN 0.39 eV (18%). At the Si and Ge of a channel, its barriers counted from H₂ in the gas were on average 0.33 eV too low (21%), and its energies to free an H atom 0.48 eV too high (18%). Some of the measured barriers count from H₂ dissolved in the oxide, which could move that first error by 0.1 eV (6%) either way. Those are all in Si, SiGe, SiC or SiO₂, and no other material's, passivant's or step's energy was checked. r²SCAN's anharmonic X–H stretches were on average 2.6% from 12 measured ones, some of them on free surfaces. That failed our check, as it did no better between like cases than predicting no change. Against 10 measured levels of dangling bonds at Si and SiC under SiO₂, HSE06 was 0.58 eV off on average (28% of the gap). That failed our check, as it did no better between like cases than predicting no change. On Si its +1/0 levels were on average 0.31 eV too low (28%), and its 0/−1 levels 0.13 eV too high (12%). On SiC those of a C adatom over a second-layer C, which may not be the measured centre, were 2.01 eV too high (62%). On the hollow site, which was tried afterwards, its +1/0 level was 0.43 eV too low (13%), and its 0/−1 level 0.92 eV too high (28%). Against 46 measured levels of main-group defects in bulk crystals, placed in the middle of such stacks' channels, HSE06 gave a value for 43, and was 0.13 eV off on average (7% of the gap). That missed our marks, but beat predicting no change between like cases. Against 24 measured levels of transition metals placed likewise, HSE06 was 0.18 eV off on average (13% of the gap). That passed our check. Against 9 measured levels in insulators, which are less surely assigned, HSE06 gave a value for 7, and was 0.54 eV off on average (8% of the insulator's calculated gap), mostly too low. That missed our marks, but beat predicting no change between like cases. Against 36 measured valence offsets at insulators, HSE06 was 0.73 eV off on average (36% of their size), mostly too low. That missed our marks, but beat predicting no change between like cases. HSE06's isotropic hyperfine couplings were a median of 22% from 9 measured ones. That missed our marks, but beat predicting no change between like cases. This stack's HSE06 barrier for holes from Al₀.₂₅Ga₀.₇₅N into amorphous Si₃N₄, at its (0001) face, is 0.83 eV (19% of the latter layer's calculated gap) under one laboratory's measurement. This stack's HSE06 barrier for electrons from Al₀.₂₅Ga₀.₇₅N into amorphous Si₃N₄, at its (0001) face, is 0.70 eV (94%) over one laboratory's measurement. At the nitride's K centre (a dangling bond on Si with three N behind it), HSE06 had the neutral's spin on that Si, as measured, at 6 of 6 sites, and the measured negative U at 2 of 6 sites (with no value at 1). The mean of its two levels was 1.22 eV too low (27% of the gap). This is no independent check. A 4×4 k-mesh moved r²SCAN's formation energies of seven defects by up to 0.03 eV (about 1%) in a stack on Si that is 12 Å wide, and a Si vacancy's by 0.18 eV (about 5%) in one of 11 Å. The search for forms had one round unless the method says two, and it can miss a lower one, above all in a glass. After one round, a harder search put some charge over 0.1 eV lower in r²SCAN in 18 of 70 random defects, by 0.55 eV on average (19% of those formation energies) and up to 1.3. After two, a third round did so in 8 of 50 others, by 0.47 eV on average (23% of those formation energies) and up to 1.0. A state with fewer than two unpaired electrons had our DFT code's light search for lower electronic states, and its standard one lowered none of 180 such states. In 139 defects, VASP's r²SCAN levels on the same structures differed by 0.02 eV on average (0.8% of the first layer's HSE06 gap). In 73 cases drawn at random, a wider search from another seed found a passivated form over 0.1 eV lower in r²SCAN for 21, by up to 3.44 eV (74% of its binding energy). In 69 cases, VASP's r²SCAN binding energy on the same structures differed by 0.03 eV on average (0.5%).", "notes": ["In HSE06's charge +2 and +1 the passivant isn't bonded to Si293, as it is in the rest. A level between the two sorts moves the passivant, which may have a barrier.", "The lone interstitial: In HSE06's charge +1 it brings the new bonds N5–Al50 and N65–H293. In HSE06's charge −1 it brings the new bonds Al50–H293, Al51–H293 and Al56–H293.", "In HSE06 the valence band of amorphous Si₃N₄ reaches into the gap of Al₀.₂₅Ga₀.₇₅N, to 0.78 eV, so a level or a Fermi level under that lies in that band.", "Bare: At a level outside the gap of Al₀.₂₅Ga₀.₇₅N, one of the two charges would in time give its carrier to those bands. It stays at the defect here, since this thin cell's gap is wider or its own atoms hold it.", "With the passivant: In charge +1 it lies 2.2 Å into the Al₀.₂₅Ga₀.₇₅N from interface 1, the metal face, (0001), of Al₀.₂₅Ga₀.₇₅N under Si₃N₄."], "conventions": "Edges, levels and orbitals count from each functional's own valence edge of Al₀.₂₅Ga₀.₇₅N, where that layer comes nearest to the bare defect, though a lone interstitial inside that layer counts from the edge at its own place. A built-in field makes that edge vary with depth, which moves any energy that changes the charge. A binding energy is what it takes to remove the passivant, and a reaction energy is negative where passivation gives energy off. An energy at an edge or at mid-gap has the Fermi level there in Al₀.₂₅Ga₀.₇₅N, and each defect in its lowest held charge. Atoms keep their numbers in the clean stack, added ones follow those, and z runs across the layers. Each near atom is at its periodic image nearest the defect, so a bond may cross the cell's edge. An IAO charge is an atom's charge in our DFT code's intrinsic atomic orbitals.", "band_edges_eV": {"HSE06": {"Al₀.₂₅Ga₀.₇₅N": {"valence": 0.0, "conduction": 3.72}, "amorphous Si₃N₄": {"valence": 0.78, "conduction": 5.23}}, "HISS": {"Al₀.₂₅Ga₀.₇₅N": {"valence": 0.0, "conduction": 4.6}, "amorphous Si₃N₄": {"valence": 0.71, "conduction": 5.99}}, "TASK": {"Al₀.₂₅Ga₀.₇₅N": {"valence": 0.0, "conduction": 3.68}, "amorphous Si₃N₄": {"valence": 0.88, "conduction": 5.39}}, "r²SCAN": {"Al₀.₂₅Ga₀.₇₅N": {"valence": 0.0, "conduction": 2.9}, "amorphous Si₃N₄": {"valence": 0.84, "conduction": 4.39}}, "G₀W₀ from HSE06, in the bulk crystal, on HSE06's scale, with no like correction to the defect's levels": {"known_error": "G₀W₀'s edges aren't shown to be better than the hybrids'. It has no vertex terms or vibrations, its gap of Si is 1.41 eV, or 26% over the 1.12 measured at room temperature, and a start from r²SCAN made seven crystals' gaps 6 to 15% narrower.", "Al₀.₂₅Ga₀.₇₅N": {"valence": -0.83, "conduction": 3.66}}}, "binding_energy_eV": {"against a free H atom": {"with both in charge +1": {"HSE06": 0.71, "HISS": 0.78, "r²SCAN": 0.83}, "with both in charge 0": {"HSE06": 1.64}, "at the valence edge": {"HSE06": 3.45, "HISS": 3.97, "r²SCAN": 2.9}, "at mid-gap": {"HSE06": 1.59, "HISS": 1.67, "r²SCAN": 1.45}, "at the conduction edge": {"HSE06": 1.64, "HISS": 1.41, "r²SCAN": 1.51}}, "against interstitial H, as found at one place 5.8 Å into the Al₀.₂₅Ga₀.₇₅N": {"at the valence edge, where HSE06 gives that the charge +1": {"HSE06": -0.58, "r²SCAN": -0.54}, "at mid-gap, where HSE06 gives that the charge +1": {"HSE06": -0.58, "r²SCAN": -0.54}, "at the conduction edge, where HSE06 gives that the charge −1": {"HSE06": 0.4, "r²SCAN": 0.45}}}, "reaction_energy_at_mid-gap_eV": {"exchanging atoms with H₂ molecules": {"HSE06": 0.68, "HISS": 0.59, "r²SCAN": 0.88}}, "effect on the gap of Al₀.₂₅Ga₀.₇₅N": {"bare, it has a deep level in the gap; with the passivant, it has a deep level in the gap": ["HSE06", "HISS", "TASK"], "bare, it has the charge +1 across the gap, as a fixed charge or an ionised donor; with the passivant, it has a deep level in the gap": ["r²SCAN"]}, "lowest_held_charges_as_the_Fermi_level_rises_through_that_gap": {"bare": {"HSE06": ["+1", "0"], "HISS": ["+1", "−1"], "TASK": ["+1", "−1"], "r²SCAN": ["+1"]}, "passivated": {"HSE06": ["+2", "+1", "0"], "HISS": ["+2", "+1", "0"], "TASK": ["+2", "0"], "r²SCAN": ["+2", "+1", "0"]}}, "charge_transition_levels_eV": {"bare": {"+1/0": {"HSE06": 3.69}, "0/−1": {"HSE06": 3.82}}, "passivated": {"+2/+1": {"HSE06": 2.73, "HISS": 3.19, "TASK": 2.33, "r²SCAN": 2.07}, "+1/0": {"HSE06": 2.76, "HISS": 3.37, "TASK": 2.25, "r²SCAN": 2.22}}}, "agreement_of_the_functionals": {"spread_of_the_binding_energy_at_mid-gap": "0.22 eV, or 14% of HSE06's binding energy", "all_give_the_reaction_with_the_elements_one_sign": true}, "bare_at_mid-gap_in_HSE06": [{"charge": "+1", "net_spin_moment_mu_B": 0, "atoms": [{"atom": "Si293", "bonds_angstrom": {"N105": 1.782, "N97": 1.785, "N104": 1.799, "N135": 1.826}, "bond_angles_degrees": [107.1, 108.9, 109.4, 109.4, 110.1, 112.0], "iao_charge": 1.43}], "new_bonds_angstrom": {"N97–Si293": 1.79, "N104–Si293": 1.8, "N105–Si293": 1.78, "N135–Si293": 1.83}, "largest_move_of_a_host_atom_angstrom": {"within 5 Å": 0.22, "beyond": 0.06}, "included_correction_for_periodic_images_eV": 0.12}], "passivated_in_HSE06": [{"charge": "+2", "net_spin_moment_mu_B": 0, "atoms": [{"atom": "Si293", "bonds_angstrom": {"N105": 1.755, "N104": 1.764, "N97": 1.782, "N135": 1.827}, "bond_angles_degrees": [103.6, 108.3, 109.2, 110.7, 112.3, 112.3], "iao_charge": 1.45}, {"atom": "H294", "bonds_angstrom": {"N135": 1.015}, "iao_charge": 0.26}, {"atom": "N135", "bonds_angstrom": {"H294": 1.015, "Si293": 1.827, "Ga149": 2.006, "Ga150": 2.094}, "bond_angles_degrees": [98.9, 100.1, 110.1, 113.3, 113.7, 119.5], "iao_charge": -0.83, "iao_charge_in_the_clean_stack": -0.83}, {"atom": "Ga142", "bonds_angstrom": {"N240": 1.869, "N126": 1.903, "N121": 1.917}, "bond_angles_degrees": [107.6, 115.1, 135.3], "iao_charge": 0.91, "iao_charge_in_the_clean_stack": 0.89}], "new_bonds_angstrom": {"N97–Si293": 1.78, "N104–Si293": 1.76, "N105–Si293": 1.76, "N135–Si293": 1.83, "N135–H294": 1.02}, "broken_bonds_angstrom": {"N135–Ga142": 3.06}, "largest_move_of_a_host_atom_angstrom": {"within 5 Å": 0.65, "beyond": 0.07}, "included_correction_for_periodic_images_eV": 0.43, "near_atoms_angstrom": {"Si293": [-0.37, -0.97, -0.5], "N97": [1.29, -0.5, -0.94], "H294": [0.35, -0.49, 1.57], "N135": [-0.54, -0.93, 1.32], "N105": [-1.57, 0.19, -1.05], "Al106": [1.88, 1.26, -0.36], "Ga114": [-1.18, 2.06, -0.43], "N121": [1.87, 1.25, 1.59], "N91": [0.61, 2.53, -0.98], "N129": [-1.21, 2.11, 1.52], "N104": [-0.72, -2.61, -1.05], "Ga150": [-1.84, 0.45, 2.21], "Ga111": [2.77, -1.78, -0.4], "Al136": [0.54, 2.54, 2.15], "Ga82": [1.44, -0.5, -3.02], "Ga142": [2.19, -0.36, 2.59], "Ga90": [-1.64, 0.28, -3.04], "Ga119": [-3.44, -0.25, -0.46], "Ga149": [-0.74, -2.79, 2.04], "N126": [2.88, -1.82, 1.59], "N240": [2.38, -0.78, 4.4]}}, {"charge": "+1", "net_spin_moment_mu_B": 1, "atoms": [{"atom": "Si293", "bonds_angstrom": {"N105": 1.761, "N104": 1.773, "N135": 1.785, "N97": 1.787}, "bond_angles_degrees": [102.8, 106.4, 110.6, 111.7, 112.3, 112.7], "iao_charge": 1.45}, {"atom": "H294", "bonds_angstrom": {"N135": 1.038, "Ga142": 1.914}, "bond_angles_degrees": [171.4], "iao_charge": 0.23}, {"atom": "Ga142", "bonds_angstrom": {"H294": 1.914, "N240": 1.956, "N126": 1.997, "N121": 2.05}, "bond_angles_degrees": [83.5, 94.8, 102.6, 107.8, 128.9, 133.8], "iao_charge": 0.57, "iao_charge_in_the_clean_stack": 0.89}, {"atom": "N135", "bonds_angstrom": {"H294": 1.038, "Si293": 1.785, "Ga149": 1.981, "Ga150": 2.059}, "bond_angles_degrees": [94.9, 98.3, 108.6, 113.3, 114.8, 121.7], "iao_charge": -0.86, "iao_charge_in_the_clean_stack": -0.83}], "new_bonds_angstrom": {"N97–Si293": 1.79, "N104–Si293": 1.77, "N105–Si293": 1.76, "N135–Si293": 1.79, "N135–H294": 1.04, "Ga142–H294": 1.91}, "broken_bonds_angstrom": {"N135–Ga142": 2.94}, "largest_move_of_a_host_atom_angstrom": {"within 5 Å": 0.58, "beyond": 0.09}, "hirshfeld_spins": {"Ga142": 0.38, "N135": 0.1, "N121": 0.1, "H294": 0.07}, "hyperfine_couplings_MHz": [{"atom": "Ga142", "isotope": "Ga-69", "isotropic": 2611.0, "principal_values": [2514.0, 2517.5, 2801.5]}, {"atom": "N135", "isotope": "N-14", "isotropic": 53.8, "principal_values": [48.2, 48.5, 64.7]}, {"atom": "H294", "isotope": "H-1", "isotropic": -33.1, "principal_values": [-63.1, -62.1, 25.8]}, {"atom": "N121", "isotope": "N-14", "isotropic": 38.6, "principal_values": [33.5, 33.6, 48.6]}], "localised_orbitals": [{"eV": 2.0, "spin": "up", "filling": 1.0, "share_on_the_near_atoms": 0.75, "largest_shares": {"Ga142": 0.28, "H294": 0.19, "N121": 0.1, "N240": 0.09}}, {"eV": 3.84, "spin": "down", "filling": 0.0, "share_on_the_near_atoms": 0.6, "largest_shares": {"Ga142": 0.19, "H294": 0.14, "N121": 0.07, "N135": 0.06}}], "included_correction_for_periodic_images_eV": 0.11}, {"charge": "0", "net_spin_moment_mu_B": 0, "atoms": [{"atom": "Si293", "bonds_angstrom": {"H294": 1.587, "N97": 1.818, "N105": 1.822, "N135": 1.867, "N104": 1.976}, "iao_charge": 1.33}, {"atom": "H294", "bonds_angstrom": {"Si293": 1.587, "Al106": 1.809}, "bond_angles_degrees": [111.7], "iao_charge": -0.27}], "new_bonds_angstrom": {"N97–Si293": 1.82, "N104–Si293": 1.98, "N105–Si293": 1.82, "Al106–H294": 1.81, "N135–Si293": 1.87, "Si293–H294": 1.59}, "largest_move_of_a_host_atom_angstrom": {"within 5 Å": 0.23, "beyond": 0.15}, "included_correction_for_periodic_images_eV": 0.0}], "hydrogen's_vibrations_in_r²SCAN": {"charge": "+2", "stretches_with_only_that_bond's_atoms_moving_per_cm": [{"bond": "N135–H294", "length_angstrom": 1.017, "with_H": {"harmonic": 3430, "anharmonic_fundamental": 3262}, "with_D": {"harmonic": 2507, "anharmonic_fundamental": 2416}}], "harmonic_modes_of_its_H_with_all_other_atoms_held_per_cm": [687, 913, 3330], "their_zero_point_energy_eV": {"H": 0.306, "D": 0.216}}, "higher_forms_with_the_passivant": {"charge +2": {"r²SCAN": [{"eV_higher": 0.46, "net_spin_moment_mu_B": 0, "new_bonds_angstrom": {"N37–Ga82": 2.29, "N97–Si293": 1.81, "N97–H294": 1.02, "N104–Si293": 1.79, "N105–Si293": 1.77, "N135–Si293": 1.79}, "broken_bonds_angstrom": {"Ga82–N97": 3.06}}, {"eV_higher": 0.49, "net_spin_moment_mu_B": 0, "new_bonds_angstrom": {"N75–Si293": 1.93, "N97–Si293": 1.75, "N104–Si293": 1.74, "N105–Si293": 1.75, "N135–H294": 1.02}, "broken_bonds_angstrom": {"Ga60–N75": 2.39}}, {"eV_higher": 0.76, "net_spin_moment_mu_B": 0, "new_bonds_angstrom": {"N97–Si293": 1.78, "N104–Si293": 1.82, "N104–H294": 1.02, "N105–Si293": 1.78, "N135–Si293": 1.78}, "broken_bonds_angstrom": {"Ga89–N104": 2.85}}, {"eV_higher": 0.8, "net_spin_moment_mu_B": 0, "new_bonds_angstrom": {"N97–Si293": 1.78, "N104–Si293": 1.8, "N105–Si293": 1.8, "N105–H294": 1.01, "N135–Si293": 1.78}, "broken_bonds_angstrom": {"Ga90–N105": 2.93}}, {"eV_higher": 0.94, "net_spin_moment_mu_B": 0, "new_bonds_angstrom": {"N97–Si293": 1.8, "N97–H294": 1.02, "N104–Si293": 1.79, "N105–Si293": 1.75, "Ga111–H294": 1.92, "N135–Si293": 1.81}, "broken_bonds_angstrom": {"N97–Ga111": 2.85}}, {"eV_higher": 1.12, "net_spin_moment_mu_B": 0, "new_bonds_angstrom": {"N97–Si293": 1.77, "N104–Si293": 1.77, "N105–Si293": 1.8, "N105–H294": 1.02, "Ga114–H294": 1.88, "N135–Si293": 1.81}, "broken_bonds_angstrom": {"N105–Ga114": 2.79}}]}, "charge +1": {"r²SCAN": [{"eV_higher": 1.18, "net_spin_moment_mu_B": 1, "new_bonds_angstrom": {"Ga82–H294": 1.8, "N97–Si293": 1.77, "N97–H294": 1.09, "N104–Si293": 1.8, "N105–Si293": 1.78, "N135–Si293": 1.8}, "broken_bonds_angstrom": {"Ga82–N97": 2.88}}, {"eV_higher": 1.31, "net_spin_moment_mu_B": 1, "new_bonds_angstrom": {"N97–Si293": 1.76, "N97–H294": 1.09, "N104–Si293": 1.79, "N105–Si293": 1.76, "Ga111–H294": 1.77, "N135–Si293": 1.82}, "broken_bonds_angstrom": {"N97–Ga111": 2.86}}, {"eV_higher": 1.4, "net_spin_moment_mu_B": 1, "new_bonds_angstrom": {"N97–Si293": 1.8, "N104–Si293": 1.82, "N105–Si293": 1.79, "N135–Si293": 1.85}}, {"eV_higher": 1.46, "net_spin_moment_mu_B": 1, "new_bonds_angstrom": {"N97–Si293": 1.79, "N104–Si293": 1.8, "N105–Si293": 1.79, "N135–Si293": 1.82}}]}, "charge 0": {"HSE06": [{"eV_higher": 0.14, "net_spin_moment_mu_B": 0, "new_bonds_angstrom": {"Ga77–H294": 1.95, "Ga82–H294": 1.75, "Al84–H294": 1.84, "N97–Si293": 1.75, "N104–Si293": 1.8, "N105–Si293": 1.78, "N135–Si293": 1.84}}], "r²SCAN": [{"eV_higher": 0.14, "net_spin_moment_mu_B": 0, "new_bonds_angstrom": {"Ga77–H294": 1.93, "Ga82–H294": 1.74, "Al84–H294": 1.83, "N97–Si293": 1.75, "N104–Si293": 1.8, "N105–Si293": 1.78, "N135–Si293": 1.84}}, {"eV_higher": 0.42, "net_spin_moment_mu_B": 0, "new_bonds_angstrom": {"N97–Si293": 1.79, "N104–Si293": 1.78, "N105–Si293": 1.77, "N135–Si293": 1.74, "N135–H294": 1.06, "Ga142–H294": 1.82}, "broken_bonds_angstrom": {"N135–Ga142": 2.88}}, {"eV_higher": 0.5, "net_spin_moment_mu_B": 0, "new_bonds_angstrom": {"Ga76–H294": 1.84, "Ga82–H294": 1.83, "Ga90–H294": 1.79, "N97–Si293": 1.78, "N104–Si293": 1.81, "N105–Si293": 1.78, "N135–Si293": 1.84}}]}}, "run_times": ["r²SCAN relaxation in our DFT code, 25 runs (292 to 293 atoms): 58 to 549 s each on 16 vCPUs (AMD EPYC, Intel Xeon).", "search of the defect's forms with the learned potential PET-MAD, 6 runs (292 to 293 atoms): 202 to 933 s each on 16 vCPUs (AMD EPYC, Intel Xeon).", "r²SCAN single point with a search for lower states in our DFT code, 4 runs (292 to 293 atoms): 136 to 545 s each on 16 vCPUs (AMD EPYC, Intel Xeon).", "r²SCAN rough single points on the proposed forms in our DFT code, 16 runs (292 to 293 atoms): 68 to 223 s each on 16 vCPUs (AMD EPYC, AMD EPYC 9755, Intel Xeon, Intel Xeon 6975P-C).", "r²SCAN relaxation in our DFT code, 27 runs (292 to 293 atoms): 11 to 22 s each on one H100.", "relaxations with a learned potential, and not DFT, 15 runs (292 to 293 atoms): 5 to 22 s each on one shared H100.", "r²SCAN single point with a search for lower states in our DFT code, 6 runs (292 to 293 atoms): 12 to 24 s each on one H100.", "HSE06 relaxation in our DFT code (292 atoms): 342 s on 16 vCPUs (AMD EPYC).", "HSE06 single point with a search for lower states in our DFT code, 4 runs (292 to 293 atoms): 33 to 58 s each on one H200.", "HSE06 relaxation in our DFT code, 11 runs (292 to 293 atoms): 16 to 56 s each on one H100.", "HSE06 single point with a search for lower states in our DFT code, 6 runs (292 to 293 atoms): 36 to 56 s each on one H100.", "HISS single point with a search for lower states in our DFT code, 6 runs (292 to 293 atoms): 49 to 78 s each on one H100.", "HISS single point with a search for lower states in our DFT code (292 atoms): 59 s on one H200.", "TASK single point with a search for lower states in our DFT code, 6 runs (292 to 293 atoms): 13 to 18 s each on one H100.", "TASK single point with a search for lower states in our DFT code (292 atoms): 134 s on 16 vCPUs (AMD EPYC).", "r²SCAN displacements of hydrogen in our DFT code (293 atoms): 685 s on 16 vCPUs (Intel Xeon 6975P-C).", "HSE06 relaxation in our DFT code, 5 runs (293 atoms): 14 to 27 s each on one H200."]}